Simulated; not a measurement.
{"formula": "TiTa6W2", "space_group": "C2/m", "property": "optical response and colour of a metal", "method": {"name": "r²SCAN", "program": "dft", "known_error": "In our tests on 21 metals, its reflectance near 633 nm missed the measured one by 4 percentage points in the median, but by 19 to 28 in copper, TiN and AuAl₂, and in an earlier test by 38 in VN."}, "notes": ["The spectrum is that of independent particles, without local fields or spin–orbit coupling. The free electrons' damping isn't calculated, but taken as 0.1 eV. The transitions between bands are smeared by 0.1 eV, and their lifetimes, which would smooth peaks and dips, are left out.", "A reflectance is a flat surface's at normal incidence, and the colour is that of its mirror reflection in daylight. They and ε are means over polarisations. The film is free-standing and has that mean ε, and the sunlight is AM1.5G. The sphere is far smaller than the wavelength, and a value for a range is a mean over photon energy.", "The lowest plasmon is taken as the first energy at which ε₁ rises through zero with an ε₂ under 2, or under 5 if that zero is sharp. The strongest peak of energy loss can lie far higher. Over 8 eV ε₁ often grazes zero, so the plasmon can be many eV wide, and another zero could have counted. Its energy hasn't been tested against measurement."], "values": {"unscreened_plasma_energy_of_free_electrons_eV": 5.52, "least_unscreened_plasma_energy_over_polarisations_eV": 4.22, "polarisation_of_plasmon_and_onset": "in the direction in which the crystal conducts best", "lowest_plasmon_eV": 21.99, "interband_onset_eV": null, "reflectance_percent": {"450 nm": 48, "550 nm": 47, "633 nm": 52, "650 nm": 53}, "permittivity_at_633_nm": {"ε1": -2.2, "ε2": 15}, "interband_ε2": {"0.5 eV": 104, "0.75 eV": 52, "1 eV": 39, "1.25 eV": 28, "1.5 eV": 17, "2 eV": 14, "3 eV": 17, "5 eV": 18}, "plasmonic_quality_−ε1/ε2_at_633_nm": 0.15, "colour_CIELAB": {"L*": 75, "a*": 3, "b*": 1, "C*": 3}, "sunlight_absorbed_by_an_opaque_piece_percent": 36, "daylight_through_a_10_nm_film_percent": 29, "width_of_hyperbolic_range_eV": 0.0, "absorption_of_a_small_sphere_in_water_um2_per_um3": {"400 to 700 nm": 15, "700 to 1350 nm": 4.8}, "mean_interband_ε2_from_800_to_2500_nm": 43}, "structure": {"cell": {"a": 10.305, "b": 3.253, "c": 9.86, "beta": 108.57}, "sites": [["Ti", "2a", 0, 0, 0], ["Ta", "4i", 0.0069, 0, 0.3291], ["Ta", "4i", 0.3252, 0, 0.1142], ["Ta", "4i", 0.3311, 0, 0.437], ["W", "4i", 0.3332, 0, 0.7782]], "relaxed_in": "r²SCAN", "starting_structure": "a calculated one from the Alexandria database"}, "ground_state": {"method": "r²SCAN", "program": "dft", "energy_above_hull_meV_per_atom": 30, "magnetic_order": "none"}, "notes_on_the_results": {"notes": ["The free electrons' plasma energy is 5.52 eV (7.1 along b, 4.9 at 8° from c and 4.2 nearly perpendicular to the bc plane). The plasmon is given for light polarised in the direction in which the crystal conducts best. That polarisation's ε₁ first rises through zero at 2.02 eV, but with an ε₂ of 14 that is too damped to count as a plasmon. The lowest zero that is sharp, or has little loss, is the plasmon at 21.99 eV.", "Up to 8 eV, the mean ε₂ of the transitions between bands has a local peak of 19 at 5.3 eV. For light polarised in the direction in which the crystal conducts best, the ε₂ of the transitions between bands is already over 1 at 0.3 eV, the lowest energy that is looked at, so no onset is given. A clear window, in which it stays under 1 just above the plasmon, is looked for only where the plasmon lies under 5 eV.", "At 633 nm, depending on the polarisation, the reflectance runs from 49 to 54%, a contrast of 5 points.", "The absorption of a small sphere of it in water has no strong, clear peak between 0.5 and 5 eV. The sphere's plasmon needs ε₁ near −3.5 and a small ε₂.", "From 2.02 eV to 2.19 eV, ε₁ is negative for one polarisation and positive for another, and that is the widest of several such stretches. But to count as hyperbolic it has to be larger in size than ε₂ in both, and no such range is 0.05 eV wide. Within that stretch it comes nearest at 2.10 eV, where ε is −1.1 + 15i along a and 1.2 + 15i along b."]}, "run_times": {"this_property": ["r²SCAN single point with independent-particle optics (9 atoms, 432 k-points, 154 bands, k·p interpolation between the k-points): 92 s on 16 vCPUs (AMD EPYC)."]}}